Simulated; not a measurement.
{"material": "amorphous Zn₇₂Si₂₈ oxide", "family": "amorphous oxide semiconductors", "design": {"base": "Zn", "second": "Si", "second_percent": 28, "third": null, "third_percent": 0, "fourth": null, "fourth_percent": 0}, "nominal_atomic_percent": {"O": 56.14, "Si": 12.28, "Zn": 31.58}, "method": "One cell of this glass, which learned potentials quenched from the melt and DFT then relaxed. One cell's values scatter about the glass's. Springs kept the hot anions from pairing. So fast a quench leaves more disorder than a real glass has, and the composition may really crystallise or unmix. VASP then calculated the cells in r²SCAN+rVV10 at one k-point, without spin. A cell counts as relaxed if no force is over 0.15 eV/Å. A learned potential proposes how the ions follow a strain or a field, and directions in which it slides are pinned. That can leave one cell's modulus a fifth too high. The moduli are Voigt's averages, an upper bound. Neighbours are counted within 1.32 times the cation's usual distance to its three nearest anions, and their means are over the cations. The mean bond length averages each kind of bond's median. The formation energy is from the elements' crystals and molecules, whose runs had their own cutoff and k-meshes, with no correction. The electrons' responses are plain r²SCAN's. ε∞ is from our DFT code, by perturbation theory on a 3×3×3 mesh, with the cells as VASP had relaxed them. The ions' part of κ is VASP's, with Born charges from a finite field at one k-point. The spectrum is VASP's, of independent electrons on a 3×3×3 mesh, with the empty bands raised by HSE06's shift. Tauc's line is fitted where α is 30,000 to 200,000 per cm, and no gap is given where it ends well below the cells' lowest transitions. The index is at 633 nm, from our DFT code's ε∞, with that spectrum's dispersion.", "check_against_measurements": {"summary": "Against measurements on dense films and bulk glasses of oxides and oxynitrides, this method's mean error, and its root-mean-square error in a change, were: density 1% low and 5% (45 cases); Young's modulus 18% low and 21% (29 cases); index 1% high and 3% (34 cases); dielectric constant κ 3% low and 37% (76 cases); Tauc gap 13% low and 23% (31 cases, and 1 with no value). Over amorphous materials of all sorts, they were 1% high and 2% for 50 bond lengths, and 1% high and 13% for 53 coordination numbers. No formation energy or thermal conductivity was compared. Those cases had ε∞ from VASP's finite field at one k-point, so the index and κ with our DFT code's ε∞ haven't been compared with measurements.", "properties": {"density": {"bar": "met", "least_change_taken_as_resolved": "12%"}, "Young's modulus": {"bar": "missed, with an error in a change of 21% (23% among films), against a bar of 11% and 64% for predicting no change", "least_change_taken_as_resolved": "26%"}, "refractive index": {"bar": "missed, with an error in a change of 4.1% among films, against a bar of 3.5% and 19% for predicting no change", "least_change_taken_as_resolved": "7%"}, "dielectric constant κ": {"bar": "missed, with an error in a change of 37% (45% among films), against a bar of 15% and 90% for predicting no change", "least_change_taken_as_resolved": "57%"}, "mean bond length": {"bar": "missed, with an error in a change of 2.7% among films, against a bar of 2% and 22% for predicting no change", "least_change_taken_as_resolved": "4%"}, "mean coordination number": {"bar": "missed, with an error in a change of 13% (15% among films), against a bar of 10% and 69% for predicting no change", "least_change_taken_as_resolved": "17%"}}}, "atoms_in_the_cell": {"O": 55, "Si": 12, "Zn": 31}, "density_g_per_cm3": 4.485, "youngs_modulus_gpa": 78.415, "mean_coordination": 4.14, "mean_bond_length_angstrom": 1.885, "formation_energy_ev_per_atom": -2.08, "static_dielectric_constant": 10.184, "refractive_index": 1.829, "bulk_modulus_gpa": 84.206, "shear_modulus_gpa": 29.155, "electronic_dielectric_constant": 3.259, "hse06_gap_between_levels_at_gamma_ev": 3.66, "failures": [], "structure_from_the_learned_potential": {"cubic_cell_side_angstrom": 10.744, "positions_angstrom": {"O": [[3.445, 5.113, 0.565], [1.079, 8.358, 8.995], [4.502, 9.085, 3.096], [10.686, 8.614, 0.658], [7.531, 9.299, 1.055], [0.519, 0.76, 8.071], [0.857, 5.414, 8.689], [3.485, 2.215, 0.356], [8.061, 0.838, 7.516], [5.843, 8.224, 9.469], [10.225, 3.016, 7.301], [8.72, 2.172, 5.153], [6.619, 2.679, 8.865], [4.04, 6.746, 8.117], [2.54, 8.074, 6.22], [6.349, 6.726, 7.19], [3.028, 10.501, 5.506], [4.096, 6.705, 4.261], [7.052, 4.369, 0.895], [7.887, 4.223, 6.716], [6.298, 3.945, 3.31], [10.471, 9.472, 6.094], [6.491, 0.086, 9.502], [1.136, 2.662, 10.331], [6.666, 1.793, 1.666], [6.015, 5.597, 9.586], [6.473, 10.503, 4.595], [4.591, 4.412, 5.948], [0.65, 1.256, 4.547], [5.124, 8.96, 6.225], [8.682, 1.423, 10.015], [1.708, 0.485, 1.3], [8.786, 3.26, 2.434], [2.221, 5.393, 6.479], [9.18, 6.425, 2.415], [1.564, 9.063, 3.166], [5.548, 7.051, 1.887], [6.483, 7.819, 4.243], [9.392, 8.798, 3.813], [1.616, 3.026, 2.172], [1.2, 6.153, 3.241], [9.53, 0.481, 2.247], [9.482, 6.935, 5.723], [4.043, 1.744, 3.326], [9.33, 9.341, 9.161], [7.898, 8.947, 6.119], [9.68, 6.865, 9.693], [9.376, 4.278, 9.867], [4.371, 10.23, 0.633], [0.364, 5.462, 0.643], [5.466, 1.854, 5.938], [3.466, 9.848, 8.057], [10.158, 4.381, 5.241], [3.539, 3.533, 8.098], [2.379, 2.87, 5.777]], "Si": [[6.489, 9.071, 5.313], [7.163, 3.291, 2.146], [10.504, 5.452, 9.869], [9.34, 8.542, 5.379], [3.122, 4.046, 6.601], [9.133, 3.412, 6.094], [5.572, 6.829, 8.643], [7.446, 1.274, 8.964], [10.409, 8.322, 9.818], [3.54, 9.331, 6.498], [1.928, 2.045, 0.861], [5.09, 7.589, 3.347]], "Zn": [[2.017, 4.927, 1.816], [10.072, 5.861, 4.056], [5.433, 3.058, 7.432], [7.242, 1.143, 5.76], [7.423, 4.257, 9.675], [2.211, 2.217, 3.85], [8.314, 8.166, 2.377], [4.744, 9.991, 9.479], [9.219, 4.783, 1.357], [5.144, 3.139, 4.474], [10.314, 2.295, 9.302], [1.104, 10.125, 4.754], [2.233, 7.424, 4.29], [4.792, 1.378, 1.459], [9.646, 10.481, 7.575], [9.761, 1.841, 3.504], [0.274, 7.157, 1.857], [7.54, 9.131, 9.802], [4.597, 6.405, 6.144], [4.626, 0.472, 4.631], [8.104, 0.57, 1.064], [5.321, 5.434, 0.771], [1.649, 10.136, 8.548], [3.01, 9.904, 2.059], [5.646, 8.93, 1.18], [0.204, 10.095, 1.984], [0.45, 4.783, 6.879], [3.128, 3.824, 9.934], [7.96, 6.092, 6.507], [2.117, 6.917, 7.959], [0.885, 1.765, 6.444]]}}, "structure_relaxed_by_dft": {"cubic_cell_side_angstrom": 10.63, "positions_angstrom": {"O": [[3.416, 5.021, 0.621], [1.089, 8.457, 9.029], [4.494, 8.985, 3.251], [10.394, 8.577, 0.665], [7.453, 9.203, 1.008], [0.557, 0.917, 7.985], [0.963, 5.468, 8.553], [3.51, 2.139, 0.068], [8.022, 0.916, 7.442], [5.659, 8.144, 9.545], [10.19, 3.192, 7.044], [8.565, 2.243, 5.043], [6.454, 2.651, 8.788], [3.944, 6.592, 8.093], [2.454, 8.02, 6.25], [6.321, 6.729, 7.311], [2.972, 10.386, 5.388], [4.096, 6.536, 4.337], [7.02, 4.267, 0.895], [7.745, 4.204, 6.75], [6.319, 3.81, 3.318], [10.397, 9.475, 6.013], [6.405, 0.088, 9.372], [1.192, 2.995, 9.971], [6.587, 1.693, 1.633], [5.911, 5.519, 9.602], [6.574, 10.28, 4.595], [4.556, 4.31, 5.843], [0.613, 1.186, 4.406], [5.061, 8.938, 6.299], [8.6, 1.479, 9.934], [1.443, 0.492, 0.316], [8.789, 3.082, 2.281], [2.125, 5.362, 6.175], [9.058, 6.49, 2.08], [1.417, 9.141, 2.83], [5.428, 6.934, 1.971], [6.41, 7.62, 4.412], [9.381, 7.936, 4.146], [1.594, 2.752, 1.929], [1.198, 6.042, 3.199], [9.279, 0.047, 2.423], [9.685, 6.903, 6.583], [4.032, 1.607, 3.198], [9.18, 9.278, 8.994], [7.867, 8.737, 6.262], [9.585, 6.807, 9.522], [9.305, 4.277, 9.67], [4.28, 10.025, 0.694], [0.436, 5.457, 0.603], [5.327, 1.69, 5.862], [3.318, 9.883, 8.037], [9.801, 4.612, 5.048], [3.338, 3.498, 7.89], [2.363, 2.832, 5.501]], "Si": [[6.474, 8.906, 5.428], [7.142, 3.162, 2.116], [10.472, 5.43, 9.719], [9.369, 8.266, 5.721], [3.021, 4.015, 6.369], [8.973, 3.515, 5.949], [5.431, 6.754, 8.699], [7.362, 1.299, 8.881], [10.249, 8.286, 9.698], [3.437, 9.307, 6.499], [1.924, 2.073, 0.455], [5.064, 7.469, 3.453]], "Zn": [[1.931, 4.765, 1.806], [9.694, 5.955, 3.789], [5.189, 2.849, 7.377], [7.158, 1.144, 5.711], [7.334, 4.206, 9.537], [2.199, 2.049, 3.665], [8.602, 8.458, 2.364], [4.634, 9.977, 9.391], [9.104, 4.755, 1.267], [5.081, 2.977, 4.398], [10.21, 2.431, 9.015], [1.129, 9.922, 4.617], [2.196, 6.729, 4.68], [4.704, 1.348, 1.34], [9.641, 10.49, 7.509], [9.599, 1.675, 3.461], [0.422, 7.185, 1.838], [7.426, 9.026, 9.654], [4.812, 6.229, 6.133], [4.648, 0.232, 4.412], [8.033, 0.521, 1.025], [5.285, 5.288, 0.904], [1.662, 10.388, 9.034], [3.046, 9.517, 2.033], [5.625, 8.668, 1.09], [0.289, 10.259, 1.603], [0.266, 5.169, 6.689], [3.011, 4.048, 9.67], [8.031, 6.047, 7.0], [2.078, 7.068, 8.004], [0.893, 1.8, 6.287]]}}, "run_times": ["r²SCAN response to a field in our DFT code, 4 runs (98 atoms): 23 to 31 s each on one H100."]}